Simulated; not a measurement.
{"formula": "CaV4O10", "space_group": "Aem2", "property": "surface energy and work function", "of": {"face": "(1 0 2)", "terminations": ["half a plane of O, with VO at 1.59 Å and O at 2.27 Å beneath it as cut", "O, with O at 1.15 Å, O at 1.34 Å, V at 1.46 Å, V at 1.66 Å, half a plane of O at 1.84 Å and O at 2.55 Å beneath it as cut"]}, "method": {"name": "r²SCAN on a slab", "program": "dft", "known_error": "In our r²SCAN tests on four faces of Fe and Ni, work functions were 0.25 to 1.0 eV too low, and Fe's mean surface energy matched measurement; other magnets' are untested."}, "notes": ["The slab was started in the crystal's magnetic order, and no other was tried at the face.", "The surface stress is rough: in our test on one face of a metal, it went from 0.8 to 1.9 N/m with the mesh and the thickness.", "The moments are sizes, for each element's outermost atoms, however deep those lie. Each is within a sphere whose radius is about 0.4 of its atom's shortest bond, so a change in that bond at the face changes the value by that alone.", "The cut isn't flat, but goes round some atoms.", "The cut breaks 6.8 Ca–O (2.47 to 2.51 Å) and 2.3 V–O (1.86 to 1.91 Å) bonds per nm², for the two new faces together.", "The slab's two sides differ, so its energy and stress are their means, and any pair of numbers is in the order of the terminations.", "The slab's atoms weren't shaken in DFT, so any distortion that orders the orbitals at the face may have been missed. In our tests with a U on six faces whose ions have a choice of orbitals, shaking lowered two surface energies, by 12 and 23%.", "The slab is bare and stoichiometric. A learned potential (PET-OMat) chose its cut and starting positions, from which r²SCAN relaxed it, with its middle held. A reconstruction may have been missed, and no other thickness was tried.", "The remaining notes are on the crystal's structure and ground state.", "Without a U, r²SCAN can turn an insulating oxide or halide with moments into a metal.", "r²SCAN can give a metal moments that are too large, or that the real one lacks, and can choose the wrong order."], "caution": "Some of these results are doubtful; see the notes after them.", "values": {"mean_surface_energy_J_per_m2": 0.54, "work_function_eV": [6.36, 5.74], "mean_tensile_surface_stress_averaged_over_directions_N_per_m": 0.2, "outer_atoms_move_out_from_slab_middle_A": [{"O": -0.11}, {"O": -0.12}], "moment_within_spheres_of_topmost_atoms_μB": [{"V": 0.0}, {"V": 0.15}], "their_moment_within_spheres_in_the_crystal_μB": [{"V": 0.57}, {"V": 0.14}]}, "structure": {"cell": {"a": 11.278, "b": 7.166, "c": 9.537}, "sites": [["Ca", "4a", 0, 0, 0], ["V", "4c", 0.1538, 0.25, 0.2286], ["V", "4c", 0.1562, 0.25, 0.7342], ["V", "8d", 0.3487, 0.0005, 0.6117], ["O", "4b", 0.5, 0, 0.1605], ["O", "4c", 0.0002, 0.25, 0.1576], ["O", "4c", 0.1269, 0.25, 0.9033], ["O", "4c", 0.1281, 0.25, 0.398], ["O", "4c", 0.3189, 0.25, 0.1696], ["O", "4c", 0.3204, 0.25, 0.6705], ["O", "8d", 0.1732, 0.0011, 0.1647], ["O", "8d", 0.3477, 0.0005, 0.4464]], "relaxed_in": "r²SCAN", "starting_structure": "a calculated one from the Alexandria database", "slab": {"atoms": 90, "thickness_A": 13.2, "surface_cell": {"a": 7.17, "b": 12.76, "gamma": 106.3}}}, "ground_state": {"method": "r²SCAN", "program": "dft", "energy_above_hull_meV_per_atom": 43, "magnetic_order": "ferrimagnetic", "kind_of_order_is_decided_in_this_method": false}, "notes_on_the_results": {"notes": ["In r²SCAN+U (U = 1 eV on V) the crystal has a gap of 0.32 eV. Here it's relaxed and cut without the U, which our slabs keep only for closed shells, or for magnets with a clear gap. The slab's d or f electrons may still have settled in other orbitals than the crystal's, which isn't checked directly.", "The remaining notes are on the crystal's structure and ground state.", "The crystal's structure is within 0.1 Å of space group Pmm2.", "The crystal's relaxation began in space group Amm2 with 15 atoms in the primitive cell, and didn't keep that symmetry.", "Learned potentials relaxed some other structures of this formula and put them higher, and DFT didn't calculate them, so one may still be lower.", "The magnetic order is undecided, since a start with parallel spins from this structure ends lower.", "Against the structure on which the magnetic orders were first compared, the lowest one's relaxation strains the crystal by up to 21.7% and shifts atoms by up to 0.88 Å.", "Relaxed from the crystal's structure, a start with parallel spins ends as low or lower, so the magnetic order is in doubt."]}, "run_times": {"this_property": ["The learned potential PET-OMat, first guess at the structure, which DFT may not use (30 atoms): 8 s on 4 vCPUs (Intel Xeon).", "The learned potential PET-OMat, screening and relaxations of candidate slabs, 4 runs: from 2.2 min (at most 96 atoms, 1 face) to 7.7 min (at most 172 atoms, 5 faces) on 16 vCPUs (AMD EPYC), summing to 20 min.", "r²SCAN relaxation in a fixed cell, 3 runs (spin-polarised, cell with vacuum): from 4.0 min (60 atoms, 24 k-points, 9 steps) to 7.5 min (60 atoms, 28 k-points, 8 steps) on 16 vCPUs (AMD EPYC), summing to 19 min.", "r²SCAN single point, 6 runs (spin-polarised): from 2.7 min (30 atoms, 600 k-points) to 9.5 min (90 atoms, 64 k-points, cell with vacuum) on 16 vCPUs (AMD EPYC), summing to 34 min.", "Together these used 19 vCPU-hours.", "These runs were for 3 cuts of its faces together."]}}